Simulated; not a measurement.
{"formula": "LaPdCuSn2", "space_group": "P2_1/m", "property": "relaxed structure and formation energy", "method": {"name": "r²SCAN", "program": "dft", "known_error": "On alloys and other crystals with few anions or none in our tests, it missed measured formation enthalpies by 0.05 eV per atom and volumes by 1.5% on average. Its competing phases and elements may have used any of our builds. Put on one zero, their energies agreed within 0.13 meV per atom in nine of ten, but about one magnetic run in fifty ended in another state."}, "notes": ["A learned potential took the relaxation's first steps, and DFT finished it. No distortion of lower symmetry was looked for, except any that an order of spins or orbitals brings, so the crystal may be unstable against one.", "The values with spin–orbit coupling rest on a further run, with no atom moved. All the others leave it out.", "The hull is built from a list of measured and predicted phases of these elements, in the same method. Most of those were relaxed by a learned potential and then loosely by DFT, which in a few left the potential's cell as it was.", "In our tests the cohesive energies of 22 transition metals missed by 0.4 eV per atom on average, and a compound carries its elements' errors in proportion.", "The states at the Fermi level are averaged over about 0.1 eV.", "A label such as Sn1 counts that element's sites, in the structure's order.", "The formation energy is relative to double hcp La, fcc Pd (ferromagnetic in r²SCAN, unlike the real metal; the moments lower that metal by about 10 meV per Pd atom), fcc Cu and grey Sn.", "Our list of phases has no other structure of this formula, so none was compared.", "r²SCAN puts grey tin, the reference for Sn, about 0.1 eV per atom too far below white tin, the metal (against the real difference in Mehl et al., arXiv:2010.07168). So a metal's formation energy can be about 0.1 eV too high for each Sn atom, as our fit to measured intermetallics also finds, with a wide scatter. That changes its energy above the hull only where elemental Sn is a competing phase."], "structure": {"cell": {"a": 4.536, "b": 4.499, "c": 10.845, "beta": 91.06}, "sites": [["La", "2e", 0.2379, 0.25, 0.2375], ["Pd", "2e", 0.2529, 0.25, 0.6347], ["Cu", "2e", 0.7957, 0.25, 0.9999], ["Sn", "2e", 0.2842, 0.25, 0.8785], ["Sn", "2e", 0.7485, 0.25, 0.5006]], "relaxed_in": "r²SCAN", "before_relaxation": {"source": "a calculated one from the Open Quantum Materials Database", "space_group": "P2_1/m", "cell": {"a": 4.584, "b": 4.523, "c": 10.837, "beta": 91.2}, "sites": [["La", "2e", 0.2355, 0.25, 0.2398], ["Pd", "2e", 0.2548, 0.25, 0.6347], ["Cu", "2e", 0.8045, 0.25, 0.9995], ["Sn", "2e", 0.293, 0.25, 0.8787], ["Sn", "2e", 0.7492, 0.25, 0.5014]]}}, "values": {"formation_energy_eV_per_atom": -0.69, "energy_above_hull_meV_per_atom": 0, "cohesive_energy_eV_per_atom": 4.38, "band_gap_eV": 0.0, "states_at_fermi_level_per_eV_per_atom": 0.43, "unenhanced_sommerfeld_coefficient_mJ_per_K2_per_mol_of_atoms": 1.01, "density_g_per_cm3": 8.2, "volume_Å3_per_atom": 22.13, "magnetic_order": "none", "formation_energy_with_spin_orbit_eV_per_atom": -0.688, "band_gap_with_spin_orbit_eV": 0.0, "states_at_fermi_level_with_spin_orbit_per_eV_per_atom": 0.43, "dimensions_of_bonding": 3, "is_polar": false, "nearest_neighbours_Å": {"Cu–Sn": 2.6, "Pd–Sn": 2.64, "La–Cu": 3.24}, "neighbours": {"La": "4 Cu (1 at 3.24, 2 at 3.42 and 1 at 3.64 Å), 8 Sn at 3.38 to 3.65 Å and 4 Pd (2 at 3.47 and 2 at 3.49 Å) [1 more Sn at 3.90 Å]", "Pd": "5 Sn (1 at 2.64, 3 at 2.69 and 1 at 2.70 Å) and 4 La (2 at 3.47 and 2 at 3.49 Å)", "Cu": "4 Sn (1 at 2.60, 2 at 2.64 and 1 at 2.65 Å), 2 Cu at 2.91 Å and 4 La (1 at 3.24, 2 at 3.42 and 1 at 3.64 Å) [2 more Cu at 3.50 Å]", "Sn1": "4 Cu (1 at 2.60, 2 at 2.64 and 1 at 2.65 Å), 1 Pd at 2.64 Å and 4 La (2 at 3.38 and 2 at 3.48 Å) [1 more La at 3.90 Å]", "Sn2": "4 Pd (3 at 2.69 and 1 at 2.70 Å), 4 Sn (2 at 3.18 and 2 at 3.20 Å) and 4 La (2 at 3.62, 1 at 3.64 and 1 at 3.65 Å) [distorted cuboctahedron]"}, "lowest_mixture_of_other_formulas": [{"formula": "La3Pd4Sn6", "space_group": "Pnma", "share_of_atoms": 0.65, "formation_energy_eV_per_atom": -0.867, "structure_is_from": "the Materials Project"}, {"formula": "LaCu2Sn2", "space_group": "P4/nmm", "share_of_atoms": 0.25, "formation_energy_eV_per_atom": -0.501, "structure_is_from": "the Materials Project"}, {"formula": "Cu", "share_of_atoms": 0.1}], "energy_above_that_mixture_meV_per_atom": -1}, "notes_on_the_results": {"notes": ["No lower state came from starting with parallel or opposed spins."]}, "run_times": {"relaxation_and_ground_state": ["The learned potential PET-MAD, first guess at the structure, which DFT may not use (10 atoms): 12 s on 4 vCPUs (AMD EPYC).", "r²SCAN single point, 2 runs (10 atoms): 17 s (50 k-points, spin-polarised) and 17 s (144 k-points, light settings) on 4 vCPUs (AMD EPYC).", "r²SCAN single point, 9 runs: from 7 s (10 atoms, 144 k-points, spin-polarised, light settings) to 28 s (20 atoms, 72 k-points, spin-polarised, light settings) on 16 vCPUs (AMD EPYC), summing to 2.6 min.", "r²SCAN relaxation (10 atoms, 168 k-points, 7 steps): 17 s on 16 vCPUs (AMD EPYC).", "r²SCAN single point with band energies (10 atoms, 196 k-points, bands at 291 k-points): 16 s on 16 vCPUs (AMD EPYC).", "r²SCAN single point with density of states (10 atoms, 96 k-points, 768-point k-mesh for the density of states): 17 s on 16 vCPUs (AMD EPYC).", "r²SCAN+SOC single point with density of states (10 atoms, 96 k-points, 768-point k-mesh for the density of states): 41 s on 16 vCPUs (AMD EPYC).", "Together these used 68 vCPU-minutes."]}}